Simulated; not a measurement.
{"material": "amorphous Si₅₃Zn₃₈B₉ oxide", "family": "silicate glasses and oxynitrides", "design": {"base": "Si", "second": "Zn", "second_percent": 38, "third": "B", "third_percent": 9, "fourth": null, "fourth_percent": 0, "nitrogen": 0}, "nominal_atomic_percent": {"B": 3.5, "O": 61.17, "Si": 20.58, "Zn": 14.76}, "method": "One cell of this glass, which learned potentials quenched from the melt and DFT then relaxed. One cell's values scatter about the glass's. Springs kept the hot anions from pairing. So fast a quench leaves more disorder than a real glass has, and the composition may really crystallise or unmix. VASP then calculated the cells in r²SCAN+rVV10 at one k-point, without spin. A learned potential proposes how the ions follow a strain or a field, and directions in which it slides are pinned. That can leave one cell's modulus a fifth too high. The moduli are Voigt's averages, an upper bound. Neighbours are counted within 1.32 times the cation's usual distance to its three nearest anions, and their means are over the cations. The mean bond length averages each kind of bond's median. The formation energy is from the elements' crystals and molecules, with no correction. The electrons' responses are plain r²SCAN's. The spectrum is of independent electrons on a finer mesh, with the empty bands raised by HSE06's shift. Tauc's line is fitted where α is 30,000 to 200,000 per cm, and no gap is given where it ends well below the cells' lowest transitions. The index is at 633 nm, from ε∞ in a finite field, with that spectrum's dispersion.", "check_against_measurements": {"summary": "Against measurements on dense films and bulk glasses of oxides and oxynitrides, this method's mean error, and its root-mean-square error in a change, were: density 1% low and 5% (45 cases); Young's modulus 18% low and 21% (29 cases); index 1% high and 3% (34 cases); dielectric constant κ 3% low and 37% (76 cases); Tauc gap 13% low and 23% (31 cases, and 1 with no value). Over amorphous materials of all sorts, they were 1% high and 2% for 50 bond lengths, and 1% high and 13% for 53 coordination numbers. No formation energy or thermal conductivity was compared.", "properties": {"density": {"bar": "met", "least_change_taken_as_resolved": "12%"}, "Young's modulus": {"bar": "missed, with an error in a change of 21% (23% among films), against a bar of 11% and 64% for predicting no change", "least_change_taken_as_resolved": "26%"}, "refractive index": {"bar": "missed, with an error in a change of 4.1% among films, against a bar of 3.5% and 19% for predicting no change", "least_change_taken_as_resolved": "7%"}, "dielectric constant κ": {"bar": "missed, with an error in a change of 37% (45% among films), against a bar of 15% and 90% for predicting no change", "least_change_taken_as_resolved": "57%"}, "Tauc gap": {"bar": "missed, with an error in a change of 23%, against a bar of 9% and 39% for predicting no change", "least_change_taken_as_resolved": "26%"}, "mean bond length": {"bar": "missed, with an error in a change of 2.7% among films, against a bar of 2% and 22% for predicting no change", "least_change_taken_as_resolved": "4%"}, "mean coordination number": {"bar": "missed, with an error in a change of 13% (15% among films), against a bar of 10% and 69% for predicting no change", "least_change_taken_as_resolved": "17%"}}}, "atoms_in_the_cell": {"B": 2, "O": 60, "Si": 21, "Zn": 15}, "density_g_per_cm3": 2.99, "youngs_modulus_gpa": 63.147, "mean_coordination": 4.0, "mean_bond_length_angstrom": 1.763, "formation_energy_ev_per_atom": -2.489, "static_dielectric_constant": 5.559, "refractive_index": 1.559, "bulk_modulus_gpa": 40.785, "shear_modulus_gpa": 25.423, "electronic_dielectric_constant": 2.393, "hse06_gap_between_levels_at_gamma_ev": 4.925, "failures": [], "structure_from_the_learned_potential": {"cubic_cell_side_angstrom": 11.291, "positions_angstrom": {"B": [[1.136, 11.242, 9.477], [0.073, 4.278, 1.009]], "O": [[10.664, 6.174, 8.116], [4.457, 10.285, 7.11], [2.397, 10.537, 3.314], [7.889, 1.918, 7.327], [4.092, 3.423, 4.099], [5.373, 9.532, 9.46], [4.142, 9.963, 0.449], [5.988, 6.909, 9.683], [8.2, 8.454, 9.602], [5.005, 0.614, 10.046], [2.665, 7.867, 10.231], [2.041, 0.427, 8.607], [1.366, 3.286, 8.396], [8.299, 3.335, 1.866], [9.082, 0.035, 6.061], [1.214, 8.362, 8.051], [9.077, 11.237, 8.727], [6.445, 8.263, 7.511], [0.091, 0.773, 9.797], [6.738, 3.847, 3.962], [9.319, 3.402, 4.353], [11.11, 6.501, 4.079], [5.49, 3.852, 6.284], [9.24, 11.259, 0.057], [8.99, 7.846, 1.366], [4.017, 1.974, 7.465], [8.841, 7.867, 4.009], [2.496, 0.658, 5.607], [11.278, 10.459, 7.194], [1.86, 5.345, 10.084], [9.211, 6.073, 5.911], [6.621, 7.29, 2.321], [3.677, 4.481, 8.23], [9.294, 4.03, 7.66], [6.455, 2.35, 0.472], [0.114, 4.453, 2.377], [1.152, 6.77, 1.809], [0.15, 0.011, 4.721], [6.742, 10.461, 0.293], [5.726, 1.531, 4.911], [2.902, 1.46, 1.075], [6.859, 10.827, 7.53], [9.451, 2.258, 9.875], [4.602, 5.75, 3.095], [3.065, 4.084, 1.69], [2.14, 5.259, 3.841], [6.181, 4.919, 1.145], [5.84, 3.372, 8.916], [0.852, 3.248, 0.476], [1.233, 10.053, 10.117], [8.502, 5.592, 2.932], [7.785, 4.273, 10.559], [0.083, 7.733, 10.447], [1.73, 9.372, 5.589], [10.976, 1.761, 6.753], [7.912, 6.159, 8.196], [3.168, 3.195, 10.495], [10.682, 8.232, 5.986], [4.401, 6.82, 0.769], [10.667, 5.146, 0.235]], "Si": [[9.783, 0.675, 9.987], [10.696, 0.26, 6.135], [7.224, 7.535, 8.777], [8.216, 0.345, 7.41], [0.807, 5.761, 3.061], [3.472, 4.598, 3.204], [8.224, 7.167, 2.663], [1.29, 8.489, 9.68], [2.456, 4.121, 9.259], [5.774, 9.693, 7.821], [8.259, 4.034, 3.377], [5.554, 3.107, 4.791], [5.468, 6.239, 1.826], [5.314, 10.518, 10.824], [9.324, 5.668, 7.48], [9.963, 7.184, 4.996], [0.61, 9.026, 6.709], [1.735, 10.783, 4.717], [7.256, 3.777, 0.71], [4.762, 3.393, 7.638], [2.426, 2.907, 0.731]], "Zn": [[11.247, 5.82, 9.804], [10.798, 2.879, 8.545], [3.072, 10.966, 1.675], [4.525, 7.94, 10.467], [1.805, 1.733, 7.111], [6.306, 5.117, 9.656], [3.887, 0.267, 8.514], [2.458, 6.505, 0.371], [7.956, 3.087, 8.912], [4.956, 2.417, 10.551], [7.621, 0.867, 0.525], [4.42, 0.556, 5.781], [8.374, 9.265, 11.282], [9.098, 2.824, 6.061], [10.712, 7.129, 0.869]]}}, "structure_relaxed_by_dft": {"cubic_cell_side_angstrom": 11.233, "positions_angstrom": {"B": [[1.129, 0.012, 9.372], [0.032, 4.226, 0.977]], "O": [[10.549, 6.271, 8.103], [4.39, 10.213, 7.034], [2.342, 10.425, 3.228], [7.856, 1.957, 7.27], [4.117, 3.304, 4.064], [5.392, 9.517, 9.365], [4.173, 9.88, 0.39], [5.899, 6.915, 9.629], [8.161, 8.394, 9.54], [4.999, 0.652, 9.962], [2.628, 7.879, 10.259], [2.04, 0.486, 8.514], [1.349, 3.323, 8.331], [8.325, 3.301, 1.838], [9.027, 0.043, 6.001], [1.221, 8.334, 8.048], [8.955, 11.182, 8.678], [6.429, 8.221, 7.422], [0.051, 0.825, 9.634], [6.757, 3.799, 3.921], [9.344, 3.364, 4.33], [11.037, 6.389, 4.105], [5.496, 3.863, 6.229], [9.261, 11.125, 0.076], [8.927, 7.804, 1.37], [3.98, 2.007, 7.377], [8.793, 7.827, 4.016], [2.493, 0.659, 5.501], [11.211, 10.406, 7.162], [1.847, 5.363, 10.037], [9.123, 6.012, 5.905], [6.562, 7.234, 2.381], [3.669, 4.51, 8.17], [9.318, 4.015, 7.701], [6.451, 2.334, 0.484], [0.066, 4.363, 2.351], [1.15, 6.669, 1.855], [0.138, 11.22, 4.67], [6.753, 10.442, 0.269], [5.79, 1.489, 4.939], [2.835, 1.376, 0.96], [6.775, 10.81, 7.394], [9.319, 2.22, 9.922], [4.523, 5.674, 3.119], [3.033, 3.975, 1.691], [2.083, 5.072, 3.869], [6.154, 4.869, 1.206], [5.812, 3.376, 8.864], [0.813, 3.203, 0.422], [1.227, 10.082, 10.064], [8.497, 5.557, 2.908], [7.745, 4.305, 10.518], [0.044, 7.77, 10.447], [1.723, 9.316, 5.561], [10.927, 1.759, 6.699], [7.808, 6.085, 8.172], [3.15, 3.207, 10.421], [10.628, 8.17, 5.975], [4.373, 6.756, 0.796], [10.59, 5.125, 0.218]], "Si": [[9.699, 0.643, 9.937], [10.639, 0.255, 6.088], [7.155, 7.5, 8.723], [8.141, 0.376, 7.331], [0.777, 5.637, 3.081], [3.438, 4.478, 3.208], [8.172, 7.129, 2.669], [1.269, 8.501, 9.677], [2.444, 4.15, 9.192], [5.734, 9.643, 7.722], [8.282, 3.994, 3.35], [5.588, 3.062, 4.771], [5.419, 6.178, 1.874], [5.341, 10.497, 10.722], [9.25, 5.645, 7.485], [9.901, 7.116, 5.001], [0.611, 8.97, 6.695], [1.723, 10.703, 4.652], [7.244, 3.765, 0.719], [4.747, 3.417, 7.579], [2.383, 2.85, 0.681]], "Zn": [[11.18, 5.853, 9.756], [10.765, 2.817, 8.604], [3.013, 10.832, 1.578], [4.492, 7.966, 10.494], [1.804, 1.786, 7.003], [6.256, 5.126, 9.627], [3.883, 0.3, 8.432], [2.448, 6.463, 0.409], [7.899, 3.083, 8.885], [4.947, 2.441, 10.518], [7.668, 0.876, 0.587], [4.408, 0.539, 5.72], [8.38, 9.213, 11.207], [9.16, 2.855, 6.067], [10.659, 7.087, 0.918]]}}, "run_times": ["melt and quench on the learned potential PET-MAD-S 1.6, 5 runs (100 to 103 atoms): 7,271 to 8,319 s each on 4 vCPUs (AMD EPYC).", "r²SCAN+rVV10 relaxation in VASP, 6 runs (98 to 103 atoms): 591 to 2,448 s each on 16 vCPUs (AMD EPYC).", "r²SCAN response to a field in VASP, 4 runs (98 to 103 atoms): 847 to 2,082 s each on 16 vCPUs (AMD EPYC, Intel Xeon).", "r²SCAN+rVV10 force constants in VASP, 4 runs (98 to 103 atoms): 903 to 1,149 s each on 16 vCPUs (AMD EPYC, Intel Xeon).", "r²SCAN+rVV10 elastic constants in VASP, 6 runs (98 to 103 atoms): 1,587 to 2,185 s each on 16 vCPUs (AMD EPYC, Intel Xeon).", "HSE06 levels in VASP, 4 runs (98 to 103 atoms): 134 to 297 s each on 16 vCPUs (AMD EPYC, Intel Xeon).", "r²SCAN optical spectrum in VASP, 4 runs (98 to 103 atoms): 550 to 1,026 s each on 16 vCPUs (AMD EPYC, Intel Xeon).", "melt and quench on the learned potential PET-MAD-S 1.6 (98 atoms): 2,385 s on 16 vCPUs (AMD EPYC).", "r²SCAN response to a field in VASP (again, by damped steps, as the Born charges had missed their sum rule) (98 atoms): 2,006 s on 16 vCPUs (AMD EPYC)."]}